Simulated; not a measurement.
{"formula": "La2Mg4FeRh", "space_group": "Amm2", "property": "magnetic ordering temperature, exchange couplings and magnons", "method": {"name": "r²SCAN linear response, with a classical Monte Carlo", "program": "The DFT code and UppASD 6.0.2"}, "notes": ["These values belong to the calculated collinear order, which may well not be the real one, and another order would have others.", "The spins are turned slightly, with all the electrons free to relax, and the energy is mapped on E = −Σ J e·e over pairs of unit vectors, so a positive J favours parallel spins.", "The Curie–Weiss temperature is much rougher than an ordering temperature, and can have the wrong sign where couplings compete.", "A coupling's neighbours are the number of such pairs that an atom of its first site has, on average.", "An element's sites are numbered as they come in the structure.", "The remaining notes are on the crystal's structure and ground state.", "r²SCAN puts the magnetic metals Cr, Fe and Co too low in energy beside many of their compounds, so one that has been made can seem unstable, most of all where that element is among its competing phases.", "r²SCAN can give a metal moments that are too large, or that the real one lacks, and can choose the wrong order."], "caution": "Some of these results are doubtful; see the notes after them.", "values": {"neel_temperature_K": 328, "mean_field_temperature_K": 468, "curie_weiss_temperature_K": 386, "model_keeps_the_order": true, "magnon_bandwidth_meV": 162, "fastest_magnon_speed_km_per_s": 22, "slowest_magnon_speed_km_per_s": 13, "mean_spins_with_what_they_induce_μB": {"Fe": 2.21}, "chief_couplings": [{"pair": "Fe–Fe", "distance_Å": 4.39, "neighbours": 2, "spins": "parallel", "J_meV": 17.0}, {"pair": "Fe–Fe", "distance_Å": 5.57, "neighbours": 4, "spins": "parallel", "J_meV": 19.0}, {"pair": "Fe–Fe", "distance_Å": 8.34, "neighbours": 2, "spins": "opposed", "J_meV": 0.7}, {"pair": "Fe–Fe", "distance_Å": 8.34, "neighbours": 4, "spins": "parallel", "J_meV": -0.6}, {"pair": "Fe–Fe", "distance_Å": 8.78, "neighbours": 2, "spins": "parallel", "J_meV": -2.1}, {"pair": "Fe–Fe", "distance_Å": 9.42, "neighbours": 4, "spins": "opposed", "J_meV": -1.7}, {"pair": "Fe–Fe", "distance_Å": 10.02, "neighbours": 8, "spins": "opposed", "J_meV": -0.9}]}, "structure": {"cell": {"a": 8.333, "b": 4.391, "c": 10.234}, "sites": [["La", "2a", 0, 0, 0], ["La", "2b", 0.5, 0, 0.1078], ["Mg", "4c", 0.1988, 0, 0.7133], ["Mg", "4c", 0.3082, 0, 0.3968], ["Fe", "2a", 0, 0, 0.2739], ["Rh", "2b", 0.5, 0, 0.848]], "relaxed_in": "r²SCAN", "starting_structure": "a calculated one from the Open Quantum Materials Database"}, "ground_state": {"method": "r²SCAN", "program": "dft", "energy_above_hull_meV_per_atom": 122, "magnetic_order": "antiferromagnetic"}, "notes_on_the_results": {"notes": ["In this calculation it is a metal. The moment on La1 (0.38 μB) counts as induced, and not as a spin. Induced moments are by Hirshfeld's partitioning.", "All of one atom's couplings add up to: Fe +121 meV. In such a sum each counts as positive where it favours this order. The model fades them out between 12 and 24 Å, and each sum is of the faded ones, though the chief couplings are given whole. In the model, parallel spins lie 11 meV per spin above this order, with the structure held.", "In the model this order is stable against every small turn, so no spiral, canting or other order lies lower.", "The magnons are from linear spin-wave theory without anisotropy. The higher magnons would be broadened by the electrons' spin flips.", "The response is on a k-mesh of 324 points, with a smearing of 0.1 eV.", "A metal's distant couplings converge slowly. In our test on 142 metals of up to 16 atoms, by the force theorem, a k-mesh 1.5 times as fine, with the couplings faded out by 36 Å, changed the mean-field temperature by a median 1%. It changed those stiffnesses and magnon speeds that we would give as values by a median 3%, and one in ten by over 14%, and it reversed the order's stability against small turns in 9 of the metals."]}, "run_times": {"this_property": ["r²SCAN single point (16 atoms, 40 k-points, spin-polarised, light settings): 74 s on 4 vCPUs (Intel Xeon).", "r²SCAN single point with exchange couplings (16 atoms, 324 k-points, spin-polarised): 7.1 min on 60 vCPUs (Intel Xeon).", "UppASD, classical Heisenberg Monte Carlo temperature scan with the model's ground state and spin waves (2 spins and 314 couplings per cell, supercells of some thousands of spins): 2.4 min on 2 vCPUs (AMD EPYC).", "Together these used 7.2 vCPU-hours."]}}